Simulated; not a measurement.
{"material": "amorphous Si₉₃Zr₇ oxynitride with 62% N", "nominal_atomic_percent": {"N": 37.46, "O": 22.96, "Si": 36.81, "Zr": 2.77}, "how_its_cells_were_made": "The learned potential PET-MAD-S 1.6 cooled 6 melts of about 100 atoms (starting temperature 3800 to 4200 K) at 84 to 92 K/ps, with its pressure corrected to DFT's, to 45% of their starting temperature, and then to 300 K in a few ps. VASP, in r²SCAN+rVV10 without spin, then relaxed each glass's atoms and volume at 0 K. Springs kept the hot anions from pairing. So fast a quench leaves more disorder than a real glass has, and the composition may really crystallise or unmix.", "cell": "Number 3 of 6. One cell's values scatter about the glass's.", "atoms_in_the_cell": {"N": 38, "O": 23, "Si": 37, "Zr": 3}, "structure": {"method": "A learned potential's quench, last relaxed in r²SCAN+rVV10 by our DFT code.", "cubic_cell_side_angstrom": 10.772, "positions_angstrom": {"N": [[1.09, 8.64, 7.75], [10.21, 0.93, 1.17], [6.97, 2.62, 0.64], [3.41, 8.61, 9.27], [2.08, 4.58, 5.86], [2.22, 1.92, 0.95], [8.81, 1.03, 6.76], [6.47, 4.11, 9.21], [4.35, 3.46, 10.7], [4.13, 0.42, 7.35], [10.54, 10.21, 4.86], [3.42, 9.74, 1.01], [2.63, 4.82, 1.51], [0.41, 3.12, 2.7], [6.32, 8.12, 5.14], [5.88, 9.52, 2.58], [2.47, 6.58, 7.54], [4.63, 4.6, 7.72], [0.01, 5.28, 0.93], [8.59, 7.78, 3.39], [10.08, 4.24, 5.12], [10.32, 8.99, 2.24], [8.13, 10.09, 4.43], [7.1, 3.75, 4.6], [7.06, 1.27, 2.95], [4.37, 6.11, 10.19], [8.69, 9.16, 0.41], [8.97, 4.07, 10.44], [3.88, 8.7, 6.44], [4.75, 1.31, 1.65], [2.83, 2.51, 7.58], [5.84, 8.46, 10.68], [8.2, 1.9, 8.97], [3.85, 2.51, 5.22], [8.38, 4.32, 2.34], [8.0, 3.95, 7.06], [5.39, 0.04, 5.0], [1.01, 1.96, 5.25]], "O": [[6.51, 6.11, 3.29], [10.42, 3.2, 8.0], [4.27, 7.25, 1.84], [9.36, 1.79, 4.18], [7.33, 9.99, 8.82], [1.85, 3.91, 9.85], [2.13, 7.32, 0.49], [5.91, 2.43, 6.88], [5.57, 7.42, 7.97], [4.52, 6.2, 5.77], [5.52, 3.74, 2.54], [2.58, 10.49, 5.17], [0.88, 9.54, 10.42], [1.43, 0.4, 8.43], [10.6, 6.26, 8.51], [3.6, 0.84, 9.86], [1.4, 0.53, 3.0], [6.75, 0.09, 0.41], [8.5, 6.62, 0.92], [8.09, 6.11, 5.45], [0.28, 6.7, 5.92], [0.98, 5.67, 3.57], [9.79, 10.29, 8.8]], "Si": [[2.3, 2.87, 5.95], [0.55, 9.89, 8.74], [3.45, 0.7, 0.71], [0.99, 4.8, 2.18], [8.37, 4.5, 5.49], [9.13, 0.44, 5.21], [6.42, 9.67, 4.3], [8.43, 0.34, 8.34], [2.71, 3.49, 0.37], [5.17, 7.6, 6.31], [3.41, 5.41, 6.72], [8.95, 7.95, 1.69], [4.03, 10.31, 5.91], [3.35, 6.27, 0.87], [1.23, 0.33, 4.6], [8.97, 2.63, 7.6], [7.63, 3.15, 10.0], [4.85, 4.61, 9.49], [0.67, 5.34, 5.13], [10.63, 2.84, 4.33], [2.81, 8.26, 7.71], [7.17, 9.52, 10.39], [9.12, 5.1, 1.03], [4.32, 2.04, 6.81], [0.86, 1.62, 1.91], [6.89, 4.55, 3.11], [4.89, 8.71, 1.44], [4.89, 7.64, 9.47], [2.91, 1.01, 8.41], [0.78, 6.96, 7.45], [2.45, 8.8, 10.7], [5.4, 2.83, 1.12], [7.37, 7.02, 4.32], [9.53, 9.21, 3.8], [10.1, 10.04, 0.91], [6.16, 0.33, 1.9], [6.3, 3.91, 7.54]], "Zr": [[0.02, 4.54, 9.51], [5.73, 2.15, 4.35], [8.56, 2.23, 1.98]]}}, "density": {"method": "The volume that VASP's r²SCAN+rVV10 gave after the learned potential's quench.", "known_error": "It was 4% from the measured density (root mean square) in 45 oxide glasses and dense films.", "g_per_cm3": 2.94}, "thermal_conductivity": {"method": "Calculated by the harmonic theory of Allen and Feldman, in r²SCAN+rVV10 without spin, by our plane-wave PAW DFT code. That relaxed the cell's atoms again at its volume, to 0.003 eV/Å, and found its force constants by perturbation theory, at 500 eV and Γ. They were interpolated to 4×4×4 wavevectors, with the long-ranged forces of the Born charges. A mode's diffusivity sums its couplings to the others by the heat flux, and we gave that sum's delta function a Gaussian's standard deviation of 1.7 meV, which is four spacings of the lower half of the modes. The modes have Bose–Einstein statistics, and the structure is frozen at every temperature. Anharmonicity, the long free paths of sound waves, any electrons' heat and a film's interfaces are left out.", "known_error": "It usually reads low, and it failed its check on films. For about 55 bulk oxide glasses at room temperature, it gave a median 0.8 of the measured value, and 0.65 to 1.1 for eight in ten. About a quarter of those were measured as diffusivities, which we multiplied by our own heat capacities. For 19 oxide and nitride films the median was 0.8 too, but that range was 0.5 to 1.6, and it predicted the changes between one laboratory's films no better than assuming none. In–Zn and In–Ga–Zn oxides read 0.45 to 0.75, and no oxide of Hf or Zr could be checked. Other temperatures are nearly unchecked, and the cold values can be much lower still, as Si₃N₄'s was at 100 K.", "at_300_k_w_per_m_k": 1.02, "along_x_y_and_z_at_300_k_w_per_m_k": [0.976, 1.15, 0.943], "by_temperature_w_per_m_k": {"100 K": 0.397, "150 K": 0.62, "200 K": 0.793, "250 K": 0.923, "300 K": 1.02, "400 K": 1.16, "500 K": 1.25, "600 K": 1.3}}, "dielectric_response": {"method": "Perturbation theory in r²SCAN+rVV10 by our DFT code, on a shifted 2×2×2 mesh, with the ions' part from the harmonic modes at Γ. One soft mode can dominate that part in a cell.", "known_error": "These weren't themselves checked against measurements. In 356 oxide cells both constants were a median 2% above those of a method in VASP, whose static constant erred by about 25% against measured oxides. That one was 1.6 to 1.8 times too high for five of nine films with much La or Zr, and only 0.4 to 0.6 of the four highest measured constants, those of Nb₂O₅, SrTa₂O₆, LaLuO₃ and a bismuth borate.", "electronic_dielectric_constant": 3.43, "static_dielectric_constant": 7.36, "mean_born_charges_e": {"N": -2.3, "O": -1.94, "Si": 3.21, "Zr": 4.42}}, "run_times": ["r²SCAN+rVV10 relaxation, perturbation theory with a field and Allen–Feldman sums in our DFT code (101 atoms): 391 s on 16 vCPUs (AMD EPYC)."]}